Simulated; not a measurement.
{"formula": "NbBr5", "space_group": "P-1", "property": "the band gap in LAK, TASK, mTASK or HLE17, semilocal stand-ins for a hybrid", "method": {"name": "a meta-GGA made for gaps, starting from the crystal as relaxed in r²SCAN+rVV10", "program": "VASP 6.6.1", "settings": {"functional": "HLE17"}, "run_in": "HLE17", "in_general": "Each meta-GGA is self-consistent on the ground state's structure and magnetic order, without spin–orbit coupling. In our tests against measured gaps, mean errors for s–p semiconductors and wide-gap insulators were: TASK +0.1 and −0.5 eV, mTASK +0.4 and +0.5, LAK −0.2 and −2.4, HLE17 −0.3 and −1.7, and r²SCAN −0.6 and −2.5. All were low for oxides with empty d shells, and TASK averaged −0.7 in oxides and fluorides. VASP gives the levels, and our own scripts find the band edges. Any check in GPAW calls Libxc through a wrapper of our own for LAK and HLE17, and makes some of its PAW files afresh.", "caveats": ["HLE17's authors scaled its exchange and correlation empirically, partly to match semiconductors' measured band gaps, and this crystal may have been among those used."]}, "values": {"band_gap_in_HLE17_in_eV": 1.58, "excess_of_the_least_direct_gap_over_the_band_gap_in_HLE17_in_eV": 0.05}, "structure": {"cell": {"a": 6.485, "b": 7.067, "c": 9.614, "alpha": 108.93, "beta": 90.89, "gamma": 116.15}, "sites": [["Nb", "2i", 0.1073, 0.2225, 0.2236], ["Br", "2i", 0.0763, 0.8139, 0.5621], ["Br", "2i", 0.1236, 0.6156, 0.8516], ["Br", "2i", 0.2479, 0.1873, 0.9547], ["Br", "2i", 0.3105, 0.0051, 0.2484], ["Br", "2i", 0.4559, 0.5861, 0.3348]], "relaxed_in": "r²SCAN+rVV10", "starting_structure": "a measured one from the Crystallography Open Database"}, "notes_on_the_results": {"notes": ["Band gap in HLE17, by VASP, on the structure that r²SCAN+rVV10 gave: 1.58 eV, indirect, from a point near k = (0.14, −0.17, 0.07) to a point near k = (0.28, 0.19, −0.34). The least direct gap is 1.63 eV, at a point near k = (0.17, −0.16, 0.05). Here k is in the reciprocal axes of the conventional cell.", "Band gap in r²SCAN+rVV10 itself, by our DFT code in the ground state: 1.75 eV, indirect, from a point near k = (0.14, −0.15, 0.04) to a point near k = (0.28, 0.19, −0.35)."]}, "run_times": {"this_calculation": ["VASP, HLE17 ground state and band-edge search (12 atoms, 32 k-points): 8.2 min on 16 vCPUs (AMD EPYC)."]}}